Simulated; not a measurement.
{"formula": "TaRu", "space_group": "P4/mmm", "property": "Bader charges", "method": {"name": "r²SCAN, with Bader's analysis of the density", "program": "our DFT code", "known_error": "In our tests on over 100 crystals, our DFT code's and VASP's mean charges of an element differed by 0.01 e in the median, and by about 0.3 e at most, in perchlorates, where our DFT code's match a calculation with all the electrons."}, "notes": ["A Bader charge is not an oxidation state: in a salt it's usually smaller, and in an alloy it also counts how the atoms share the space.", "Our own script averages the atoms' charges, and gives any maximum of the density on a bond between two like atoms of a non-metal or metalloid to those atoms.", "Electrons between the atoms, as in an electride, count as an atom's unless the density has a maximum there.", "The values leave out spin–orbit coupling.", "The remaining notes are on the crystal's structure and ground state.", "A real form can lie above another if it is made at high pressure or temperature. DFT can also misrank two forms, as r²SCAN puts rutile above anatase, and hcp Co above bcc."], "caution": "The crystal's structure or ground state is in some doubt; see the notes after the results.", "structure": {"cell": {"a": 3.044, "c": 3.393}, "sites": [["Ta", "1a", 0, 0, 0], ["Ru", "1d", 0.5, 0.5, 0.5]], "relaxed_in": "r²SCAN", "starting_structure": "a measured one from the Crystallography Open Database"}, "values": {"mean_charges_e": {"Ta": 1.2, "Ru": -1.2}, "mean_basin_volumes_Å3": {"Ta": 13.5, "Ru": 18.0}}, "ground_state": {"method": "r²SCAN", "program": "our DFT code", "energy_above_hull_meV_per_atom": 76, "magnetic_order": "none"}, "notes_on_the_results": {"notes": ["The remaining notes are on the crystal's structure and ground state.", "The crystal lies 76 meV per atom above another structure of this formula, one from our own calculations in space group P2/m."]}, "run_times": {"this_property": ["Our DFT code, r²SCAN single point with Bader charges (2 atoms, 6,656 k-points): 11 s on 4 vCPUs (AMD EPYC)."]}}